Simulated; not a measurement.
{"formula": "Rb2MnO4", "space_group": "Pnma", "property": "a calculation that gave no result", "of": {"calculation": "magnetocrystalline anisotropy", "settings": {"functional": "r2SCAN", "self-consistent": false}}, "method": {"name": "magnetocrystalline anisotropy, for the crystal as relaxed in r²SCAN+U (U = 1.7 eV on Mn)", "program": "dft"}, "notes": ["The remaining notes are on the crystal's structure and ground state.", "In our tests on oxides, the gap in r²SCAN with a U missed measured ones by 0.5 eV on average, and was about as often too wide as too narrow.", "r²SCAN+U can choose the wrong magnetic order, or give one to a crystal that really has none."], "caution": "The crystal's structure or ground state is in some doubt; see the notes after the results.", "structure": {"cell": {"a": 7.993, "b": 6.024, "c": 10.67}, "sites": [["Rb", "4c", 0.0163, 0.25, 0.1951], ["Rb", "4c", 0.3338, 0.25, 0.9094], ["Mn", "4c", 0.2661, 0.25, 0.579], ["O", "4c", 0.2066, 0.25, 0.4314], ["O", "4c", 0.4705, 0.25, 0.5848], ["O", "8d", 0.1901, 0.0294, 0.6487]], "relaxed_in": "r²SCAN+U (U = 1.7 eV on Mn)", "starting_structure": "a calculated one from the Materials Project"}, "ground_state": {"method": "r²SCAN+U", "program": "dft", "energy_above_hull_meV_per_atom": 0, "magnetic_order": "ferromagnetic", "kind_of_order_is_decided_in_this_method": false}, "notes_on_the_results": {"notes": ["The anisotropy is not settled, since the spins' response to spin–orbit coupling comes out unstable. An unstable response may be the method's fault, or the calculated collinear order may be no minimum.", "The remaining notes are on the crystal's structure and ground state.", "The magnetic order is undecided, since the lowest states are too close to rank with confidence.", "The gap depends on the order: in r²SCAN+U and on the same k-points, another state, with opposed spins and no net moment, has a gap that is 0.27 eV wider."]}, "run_times": {"this_calculation": ["r²SCAN single point with force-theorem magnetic anisotropy, stopped by an error, 5 runs (28 atoms, spin-polarised): from 93 s (32 k-points) to 4.4 min (90 k-points) on 16 vCPUs (AMD EPYC), summing to 13 min.", "r²SCAN single point with force-theorem magnetic anisotropy (28 atoms, 32 k-points, spin-polarised): 1.7 min on 16 vCPUs (AMD EPYC).", "Together these used 4.0 vCPU-hours."]}}